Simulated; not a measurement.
{"formula": "Sr3Al4Sn2", "space_group": "P-62m", "property": "orbital make-up of the electronic states", "method": {"name": "r²SCAN, with Löwdin's projections of the states", "program": "our DFT code", "known_error": "In our tests on 61 crystals, our DFT code and VASP agreed within 0.05 eV on a centre and 1 point on a share nine times in ten, but another choice of orbitals often changes a share by 10 to 60% of itself, and typically moves a centre by 0.1 eV, or by 0.3 for an early metal's d and 0.7 for a metal's p."}, "notes": ["Our DFT code projects the states on free atoms' orbitals, made orthogonal by Löwdin's method, and our own script averages over energy, so counts and shares are approximate.", "A shell's centre is the mean energy of the middle 80% of its filled states, over all its element's atoms, and its marks are the means around their 10% and 90% points. Its count includes its share of the bonds, so a formally empty shell has one too.", "Energies are from the Fermi level, and states are counted down to −17 eV. A shell may have gaps between its marks, so its centre is a mean and needn't be a level. Weight in a distant band can pull a mark far out, and the centre too.", "Densities of states are of both spins, and are converged to about 5%, except beside narrow peaks and in dips. Those at the Fermi level are averaged over about 0.1 eV, so beside a steep edge they take in its tail.", "The rest of the states lies in shells that aren't named, such as most elements' outer s, or in no orbital, as between the atoms. Most metals' empty p shells aren't projected on, so their neighbours' counts and shares take in part of that weight.", "The empty d shell of Sr is projected on for the shares, and not for the counts.", "The d shell of Sr is wide enough to take in part of the neighbours' states, so its weight at the Fermi level can be too high.", "These states are calculated without spin–orbit coupling, which would split Sn 5p."], "values": {"filled_shells": {"Al 3p": {"electrons_per_atom": 2.3, "centre_eV": -2.84, "lower_mark_eV": -7.0, "upper_mark_eV": -0.7}, "Sn 5s": {"electrons_per_atom": 1.5, "centre_eV": -7.25, "lower_mark_eV": -8.4, "upper_mark_eV": -3.4}, "Sn 5p": {"electrons_per_atom": 3.5, "centre_eV": -1.94, "lower_mark_eV": -4.4, "upper_mark_eV": -0.8}}, "states_at_the_fermi_level_per_eV_per_atom": 0.38, "mean_states_per_eV_per_atom_in_ranges_from_the_fermi_level": {"−1.5 to 0 eV": 0.54, "−0.3 to 0 eV": 0.34, "0 to 0.3 eV": 0.34, "0 to 1.5 eV": 0.38}, "shares_at_the_fermi_level_percent": {"Al 3p": 35, "Sr 4d": 26, "Sn 5p": 19, "Sn 5s": 2, "the rest": 18}, "states_at_the_fermi_level_per_eV_per_atom_of_its_element": {"Sr 4d": 0.29, "Al 3p": 0.3, "Sn 5s": 0.041, "Sn 5p": 0.33}}, "structure": {"cell": {"a": 7.551, "c": 4.846}, "sites": [["Sr", "3f", 0.4185, 0, 0], ["Al", "1a", 0, 0, 0], ["Al", "3g", 0.7788, 0, 0.5], ["Sn", "2d", "1/3", "2/3", 0.5]], "relaxed_in": "r²SCAN", "starting_structure": "a calculated one from the Alexandria database"}, "ground_state": {"method": "r²SCAN", "program": "our DFT code", "energy_above_hull_meV_per_atom": 104, "magnetic_order": "none"}, "notes_on_the_results": {"notes": ["Within 1.5 eV of the Fermi level the density of states, per eV and atom and averaged over about 0.1 eV, is highest (1.10) at −1.20 eV. It stays above half of that from −1.73 to −0.93 eV, which reaches beyond those 1.5 eV. Within 1.5 eV of the Fermi level it is lowest (0.24) at −0.40 eV."]}, "run_times": {"this_property": ["Our DFT code, r²SCAN single point with density of states, 2 runs (9 atoms, 288 k-points, 1,400-point k-mesh for the density of states): 18 to 35 s each on 16 vCPUs.", "Of these, the runs added for the analysis of the shells (methods run: r²SCAN) used 4.8 vCPU-minutes.", "Of these, the runs added for the analysis of the Fermi level (methods run: r²SCAN) used 9.3 vCPU-minutes.", "A calculation may also rest on runs that weren't added for it."]}}